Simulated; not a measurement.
{"formula": "SiC", "space_group": "F-43m", "property": "relaxed structure and ground state", "method": {"name": "rVV10", "program": "VASP 6.6.1", "in_general": "The crystal is relaxed with density functional theory in VASP, a plane-wave PAW code, using rVV10, a nonlocal van der Waals functional, with spin. DFT starts from a learned potential's guess (PET-MAD or PET-OMat) where that lies near the starting structure, and from the starting structure too where the guess goes far. A few collinear magnetic orders are tried wherever a moment survives, and the relaxation keeps the starting symmetry unless such an order lowers it. All this is at 0 K, for perfectly ordered crystals, without zero-point energy, spin–orbit coupling or a Hubbard U. VASP gives the energies, forces and stresses, and our own optimiser moves the atoms and the cell, with the stress corrected for the finite cutoff."}, "values": {"volume_Å3_per_atom": 10.6, "density_g_per_cm3": 3.14, "formation_energy_eV_per_atom": -0.173, "band_gap_eV": 1.6, "least_direct_gap_eV": 4.72, "magnetic_order": "none"}, "structure": {"cell": {"a": 4.394}, "sites": [["Si", "4a", 0, 0, 0], ["C", "4c", 0.25, 0.25, 0.25]], "relaxed_in": "rVV10", "starting_structure": "a measured one from the Crystallography Open Database", "before_relaxation": {"space_group": "F-43m", "cell": {"a": 4.358}, "sites": [["Si", "4a", 0, 0, 0], ["C", "4c", 0.25, 0.25, 0.25]]}}, "measured": ["Measured at an unlisted temperature: a = 4.358 Å (Burdick and Owen, Journal of the American Chemical Society, 1918; COD 1011031). Cells that old were often given in kX units, and so may be 0.2% too short. The relaxed volume is 2.5% larger."], "notes_on_the_results": {"notes": ["Relaxed SiC: space group F-43m, 2 atoms in the primitive cell, 10.60 Å³ per atom, 3.14 g/cm³", "Neighbours: Si has 4 C at 1.90 Å [SiC₄ tetrahedron]. C has 4 Si at 1.90 Å. The shortest Si–Si distance is 3.11 Å.", "Formation energy: −0.173 eV per atom, from Si (space group Fd-3m) and graphite (space group P6_3/mmc).", "Magnetism: no moments survive from a start with parallel spins.", "Band gap (rVV10): 1.60 eV, indirect, from Γ to X. The least direct gap is 4.72 eV, at X."]}, "run_times": {"this_calculation": ["VASP, rVV10 single point, 2 runs (2 atoms): 8 s (6×6×6 k-mesh, spin-polarised, light settings) and 8 s (10×10×10 k-mesh) on 16 vCPUs (AMD EPYC).", "The learned potential PET-OMat, finite-difference Hessian to precondition DFT's relaxation (2 atoms): 12 s on 4 vCPUs (AMD EPYC).", "VASP, rVV10 relaxation (2 atoms, 6×6×6 k-mesh, 2 steps): 10 s on 16 vCPUs (AMD EPYC).", "VASP, rVV10 single point with band energies (2 atoms, 432 k-points, bands at 151 k-points): 20 s on 16 vCPUs (AMD EPYC).", "Together these used 13 vCPU-minutes."]}}